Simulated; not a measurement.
{"property": "hyperfine couplings of a paramagnetic defect, as ESR and ENDOR would see them", "host": "monoclinic ZrO₂", "formula": "ZrO2", "defect": "C on a site of O next to Ga on a site of Zr", "symbol": "C_O–Ga_Zr", "charge": 2, "spin_S": "1/2", "lies_on": "site 2 of O's 2 kinds (3 Zr at a mean 2.09 Å in the crystal)", "method": "Every coupling is calculated by DFT, and not measured, in the plane-wave PAW program VASP 6.6.1 (a patched build), with the tensors as in Szász, Hornos, Marsman and Gali (Phys. Rev. B 88, 075202). Each is under its method's name: the screened hybrid HSE06; DD-PBE0, an unscreened hybrid with a share of 1/ε∞ = 0.206 of exact exchange (with ε∞ from r²SCAN in our DFT code); the meta-GGA r²SCAN; or the GGA PBEsol. With less exact exchange a trapped carrier tends to spread further. The cell has 144 sites, on r²SCAN's lattice from our DFT code, with the Γ point alone, a cutoff of 405 eV and the PAW files C, Ga_d_GW, O and Zr_sv_GW. The starting structure and the spin came from an earlier search over sites, shapes and spins, in r²SCAN and HSE06 in our DFT code. HSE06 relaxed it at that spin, aiming at forces under 0.05 eV/Å. Each method was then made self-consistent at that one structure and spin, from HSE06's orbitals. The contact term includes VASP's perturbative term for the core's polarisation at C and O, which VASP finds with a GGA's potential in every method. It leaves out the frozen core's polarisation at Ga and Zr. The calculation is scalar-relativistic, with no spin–orbit coupling, and so has no g shift and no orbital term. It has no vibrations either. Nuclear spins, moments and abundances are from EasySpin's table, after Stone (IAEA INDC(NDS)-0658 and 0650).", "lab_check": "For nuclei other than transition-metal guests' own, the method passed its check against 73 measured couplings of 45 centres: HSE06's median error in a coupling's size was 7%, with 65 within 30%. DD-PBE0's was 7%, r²SCAN's 10% and PBEsol's 19%. HSE06's median error in 16 measured quadrupole couplings' sizes was 8%, and 58 of 71 centres had the point group of their source's model. Signs weren't checked, and many of the measured values were read from abstracts or from others' tables. Another 8 measured centres have no finished calculation.", "known_error": "In tests in HSE06 on a few centres, the largest coupling of the atom with the most spin changed by up to 7% in a cell twice as large (5 centres, in SiC, AlN, Si₃N₄ and HfO₂), by up to 3% with a higher cutoff and finer grids (9 centres), and by under 1% when relaxed further (10). In the first two of those tests, weaker couplings changed by up to 11% and 6%. All of those were at the Γ point. For five more centres in smaller cells of InGaZnO₄, In₂O₃ and ZnO, three of them at a mean-value point, the higher cutoff and finer grids changed none by over 4%. In narrower gaps the spin reaches further, and the errors are larger: for Se⁺ in Si, in PBEsol, 512 sites on a mesh changed the nearest Si's coupling by about 20%, and a weaker one by over a factor of two. Each PAW file was tested on a few small radicals or free ions, against all-electron X2C in PySCF in the same functional, with the coupling's operator by our own code. Each isotope below has VASP's error in a for the worst test with s-like spin, and for the worst with pure p or d spin, whose a comes from polarisation alone, where there was such a test. Those errors are percentages of the all-electron HSE06 value, and a positive one lies on the side away from zero. With p or d spin, much of r²SCAN's and PBEsol's difference from HSE06 in a is this error in the core's treatment, so b and the atoms' spins compare the functionals more fairly. The field gradients weren't tested in that way. Quadrupole couplings of B, Zn, Ga, Ge and In may be somewhat off. Searching 61 defects again, with three times the random moves, found a lower state at 7 of their 183 stable charges (4%).", "definitions": "Couplings are for H = S·A·I, with the state's whole spin S, and include the sign of the isotope's magnetic moment. The isotropic part a is the contact term. The axial part b is half of the dipolar principal value of largest size, so an axial tensor has a + 2b along its axis and a − b across it. At g = 2, 28.0 MHz splits a line by 1 mT. Vzz is the electric field gradient's principal value of largest size, and η is |Vxx − Vyy|/|Vzz|. In the methods other than HSE06, b and Vzz are from the principal values whose axes lie nearest to HSE06's. An atom's spin is the net spin, in electrons, of all the space that is nearer to it than to any other atom, so a vacancy's is shared among its neighbours. The parts by angular momentum are those within its PAW sphere, which misses much of a diffuse orbital and can take in some of a neighbour's. Places are in Å from the defect's middle. They and the axes are in the Cartesian frame of the primitive cell below. A small v is a vacancy.", "notes": ["A small a of Zr is rough, and wasn't used in finding the point group. The couplings were calculated with VASP's fine grid doubled. "], "structure_in_HSE06": {"in_words": "One C lies between the sites, with 2 O at 1.34 Å, 1 Ga at 1.90 Å and 1 Zr at 2.68 Å. One Ga lies 0.69 Å from a 7-fold site of Zr, with 1 C at 1.90 Å and 4 O at 1.93 to 2.04 Å. A 3-fold site of O is empty, 1.91 Å from the C and 2.55 Å from the Ga. Those two atoms are 1.90 Å apart.", "atoms_as_element_x_y_z_spin": ["C -0.76 0.00 0.56 0.48", "Ga 1.09 0.41 0.70 0.03", "O -1.67 0.97 0.52 0.09", "O -1.03 -1.09 1.28 0.11", "O 1.24 1.76 2.08 0.01", "O 1.97 -0.89 -0.43 0.00", "O 1.61 1.82 -0.57 0.00", "O 1.57 -0.81 2.26 0.01", "Zr -2.24 0.72 -1.57 0.15", "Zr 1.00 -2.05 -2.04 0.02", "O 0.03 -1.09 -3.64 0.01", "O -0.85 2.05 -2.16 0.01", "O -0.85 -2.94 -2.18 0.01", "O -3.24 -0.94 -0.35 0.01", "O 3.85 1.32 0.37 0.00", "O -2.76 -0.78 -2.93 0.01"]}, "spin_on_all_atoms_by_element": {"HSE06": {"C": 0.48, "Ga": 0.03, "O": 0.29, "Zr": 0.2}, "DD-PBE0": {"C": 0.47, "Ga": 0.03, "O": 0.29, "Zr": 0.2}, "r²SCAN": {"C": 0.47, "Ga": 0.03, "O": 0.29, "Zr": 0.2}, "PBEsol": {"C": 0.42, "Ga": 0.03, "O": 0.32, "Zr": 0.23}}, "isotopes": {"⁶⁹Ga": {"I": "3/2", "γ/2π_MHz/T": 10.248, "Q_barn": 0.171, "natural_abundance_percent": 60.108, "tests_on_radicals": {"with s-like spin": {"all_electron_a_in_HSE06_MHz": 1783, "VASP's_error_percent": {"HSE06": -1, "r²SCAN": -3, "PBEsol": 0}}, "with pure p spin": {"all_electron_a_in_HSE06_MHz": -310, "VASP's_error_percent": {"HSE06": 22, "r²SCAN": 31, "PBEsol": 5}}, "VASP's_error_in_b_in_HSE06_percent": -2}}, "¹³C": {"I": "1/2", "γ/2π_MHz/T": 10.708, "natural_abundance_percent": 1.07, "tests_on_radicals": {"with s-like spin": {"all_electron_a_in_HSE06_MHz": 288, "VASP's_error_percent": {"HSE06": 1, "r²SCAN": 9, "PBEsol": 5}}, "with pure p spin": {"all_electron_a_in_HSE06_MHz": 83.2, "VASP's_error_percent": {"HSE06": 5, "r²SCAN": 40, "PBEsol": 19}}, "VASP's_error_in_b_in_HSE06_percent": 3}}, "¹⁷O": {"I": "5/2", "γ/2π_MHz/T": -5.774, "Q_barn": -0.0256, "natural_abundance_percent": 0.038, "tests_on_radicals": {"with s-like spin": {"all_electron_a_in_HSE06_MHz": -275, "VASP's_error_percent": {"HSE06": 3, "r²SCAN": 15, "PBEsol": 6}}, "with pure p spin": {"all_electron_a_in_HSE06_MHz": -58.8, "VASP's_error_percent": {"HSE06": 5, "r²SCAN": 69, "PBEsol": 19}}, "VASP's_error_in_b_in_HSE06_percent": 2}}, "⁹¹Zr": {"I": "5/2", "γ/2π_MHz/T": -3.975, "Q_barn": -0.176, "natural_abundance_percent": 11.22, "tests_on_radicals": {"with pure d spin": {"all_electron_a_in_HSE06_MHz": 241, "VASP's_error_percent": {"HSE06": 16, "r²SCAN": 58}}, "with s-like spin": {"all_electron_a_in_HSE06_MHz": -255, "VASP's_error_percent": {"HSE06": -12, "r²SCAN": -9, "PBEsol": -10}}, "VASP's_error_in_b_in_HSE06_percent": 0}}}, "about_the_shells": "No symmetry was imposed on the runs. The approximate point group has those of the crystal's operations that keep the nearby atoms within 0.07 Å (0.2 Å in a flexible network, if its bonds match), and the main spins and their couplings within 15%, in HSE06 or on a mesh if one was run. Spins and tensors are averaged over it, since the supercell and its k-point often have less symmetry than the defect. Where they split like nuclei by more than that, the group found is too low. A shell is the nuclei of one element that lie about as far from the defect's middle and whose principal values match within about 5% of the largest, by symmetry or by chance. Its values are their mean, and its place, neighbours and axis are those of one of them. Only the defect's own atoms, those with the most spin and the most strongly coupled are given, and none that lies nearly as close to the defect's image in the next cell. The values are for one frozen structure, whose spin can be gathered on fewer atoms than ESR finds. A real centre that hops or tunnels between like distortions shows their average, and one on another of the host's sites may differ.", "approximate_point_group": "C1", "shells": [{"nucleus": "⁶⁹Ga", "count": 1, "role": "the defect's own", "place_Å": "1.09 0.41 0.70", "from_the_nearest_atom_with_the_most_spin_Å": 1.9, "neighbours": "1 C at 1.90 Å and 4 O at 1.93 to 2.04 Å", "spin_on_each_atom": {"HSE06": 0.033, "DD-PBE0": 0.033, "r²SCAN": 0.031, "PBEsol": 0.033}, "spin_in_its_sphere_in_HSE06": {"s": 0.016, "p": 0.015, "d": 0.008}, "isotropic_a_MHz": {"HSE06": 307, "DD-PBE0": 313, "r²SCAN": 303, "PBEsol": 341}, "axial_b_MHz": {"HSE06": 15.1, "DD-PBE0": 14.8, "r²SCAN": 14.8, "PBEsol": 13.1}, "principal_values_in_HSE06_MHz": [337, 294, 291], "axis_of_b_in_HSE06": "0.92 0.07 -0.40", "quadrupole_coupling_eQVzz/h_MHz": {"HSE06": -29.1, "DD-PBE0": -28.7, "r²SCAN": -27.8, "PBEsol": -26.3}, "η_in_HSE06": 0.79}, {"nucleus": "¹³C", "count": 1, "role": "the defect's own and the one with the most spin in HSE06", "place_Å": "-0.76 0.00 0.56", "neighbours": "2 O at 1.34 Å, 1 Ga at 1.90 Å and 1 Zr at 2.68 Å", "spin_on_each_atom": {"HSE06": 0.48, "DD-PBE0": 0.472, "r²SCAN": 0.475, "PBEsol": 0.419}, "spin_in_its_sphere_in_HSE06": {"s": 0.015, "p": 0.223}, "isotropic_a_MHz": {"HSE06": 51.6, "DD-PBE0": 48.9, "r²SCAN": 93.1, "PBEsol": 34.8}, "core's_part_of_a_in_HSE06_MHz": -50.7, "axial_b_MHz": {"HSE06": 45.7, "DD-PBE0": 45.0, "r²SCAN": 47.5, "PBEsol": 39.0}, "principal_values_in_HSE06_MHz": [143, 6.99, 4.84], "axis_of_b_in_HSE06": "0.35 0.39 0.85"}, {"nucleus": "¹⁷O", "count": 1, "place_Å": "-1.03 -1.09 1.28", "from_the_nearest_atom_with_the_most_spin_Å": 1.34, "neighbours": "1 C at 1.34 Å and 2 Zr at 2.10 to 2.40 Å", "spin_on_each_atom": {"HSE06": 0.108, "DD-PBE0": 0.108, "r²SCAN": 0.105, "PBEsol": 0.112}, "spin_in_its_sphere_in_HSE06": {"s": 0.002, "p": 0.081}, "isotropic_a_MHz": {"HSE06": -11.3, "DD-PBE0": -10.2, "r²SCAN": -20.5, "PBEsol": -4.47}, "core's_part_of_a_in_HSE06_MHz": 14.9, "axial_b_MHz": {"HSE06": -19.1, "DD-PBE0": -19.1, "r²SCAN": -18.5, "PBEsol": -18.6}, "principal_values_in_HSE06_MHz": [-49.5, 8.45, 7.18], "axis_of_b_in_HSE06": "0.24 0.44 0.87", "quadrupole_coupling_eQVzz/h_MHz": {"HSE06": -7.38, "DD-PBE0": -7.33, "r²SCAN": -7.26, "PBEsol": -6.83}, "η_in_HSE06": 0.64}, {"nucleus": "¹⁷O", "count": 1, "place_Å": "-1.67 0.97 0.52", "from_the_nearest_atom_with_the_most_spin_Å": 1.34, "neighbours": "1 C at 1.34 Å and 2 Zr at 2.18 to 2.22 Å", "spin_on_each_atom": {"HSE06": 0.086, "DD-PBE0": 0.086, "r²SCAN": 0.082, "PBEsol": 0.087}, "spin_in_its_sphere_in_HSE06": {"s": 0.001, "p": 0.054}, "isotropic_a_MHz": {"HSE06": -7.0, "DD-PBE0": -6.34, "r²SCAN": -15.2, "PBEsol": -2.68}, "core's_part_of_a_in_HSE06_MHz": 10.1, "axial_b_MHz": {"HSE06": -14.2, "DD-PBE0": -14.1, "r²SCAN": -13.3, "PBEsol": -13.4}, "principal_values_in_HSE06_MHz": [-35.4, 7.97, 6.41], "axis_of_b_in_HSE06": "0.17 0.59 0.79", "quadrupole_coupling_eQVzz/h_MHz": {"HSE06": -6.96, "DD-PBE0": -6.91, "r²SCAN": -6.85, "PBEsol": -6.44}, "η_in_HSE06": 0.8}, {"nucleus": "⁹¹Zr", "count": 1, "place_Å": "-2.24 0.72 -1.57", "from_the_nearest_atom_with_the_most_spin_Å": 2.68, "neighbours": "6 O at 2.02 to 2.28 Å and 1 C at 2.68 Å", "spin_on_each_atom": {"HSE06": 0.146, "DD-PBE0": 0.148, "r²SCAN": 0.148, "PBEsol": 0.159}, "spin_in_its_sphere_in_HSE06": {"s": 0.009, "p": 0.003, "d": 0.075, "f": 0.001}, "axial_b_MHz": {"HSE06": -8.31, "DD-PBE0": -8.36, "r²SCAN": -8.06, "PBEsol": -8.52}, "principal_values_in_HSE06_MHz": [-16.8, 12.0, 4.17], "axis_of_b_in_HSE06": "-0.69 0.71 0.15", "quadrupole_coupling_eQVzz/h_MHz": {"HSE06": -61.3, "DD-PBE0": -60.9, "r²SCAN": -61.5, "PBEsol": -58.0}, "η_in_HSE06": 0.22}, {"nucleus": "⁹¹Zr", "count": 1, "place_Å": "-2.55 2.91 1.15", "from_the_nearest_atom_with_the_most_spin_Å": 3.47, "neighbours": "7 O at 2.05 to 2.30 Å", "spin_on_each_atom": {"HSE06": 0.011, "DD-PBE0": 0.012, "r²SCAN": 0.013, "PBEsol": 0.014}, "spin_in_its_sphere_in_HSE06": {"s": 0.003, "p": 0.001, "d": 0.008}, "isotropic_a_MHz": {"HSE06": -13.1, "DD-PBE0": -13.6, "r²SCAN": -11.6, "PBEsol": -13.0}, "axial_b_MHz": {"HSE06": -1.49, "DD-PBE0": -1.51, "r²SCAN": -1.39, "PBEsol": -1.58}, "principal_values_in_HSE06_MHz": [-16.1, -12.1, -11.1], "axis_of_b_in_HSE06": "-0.31 0.93 0.20", "quadrupole_coupling_eQVzz/h_MHz": {"HSE06": -44.3, "DD-PBE0": -44.3, "r²SCAN": -43.4, "PBEsol": -43.7}, "η_in_HSE06": 0.24}, {"nucleus": "¹⁷O", "count": 1, "place_Å": "1.24 1.76 2.08", "from_the_nearest_atom_with_the_most_spin_Å": 3.07, "neighbours": "1 Ga at 1.93 Å and 3 Zr at 2.14 to 2.29 Å", "spin_on_each_atom": {"HSE06": 0.014, "DD-PBE0": 0.015, "r²SCAN": 0.016, "PBEsol": 0.016}, "spin_in_its_sphere_in_HSE06": {"s": 0.001, "p": 0.011}, "isotropic_a_MHz": {"HSE06": -11.2, "DD-PBE0": -11.1, "r²SCAN": -12.1, "PBEsol": -11.0}, "core's_part_of_a_in_HSE06_MHz": 1.69, "axial_b_MHz": {"HSE06": -2.35, "DD-PBE0": -2.38, "r²SCAN": -2.6, "PBEsol": -2.48}, "principal_values_in_HSE06_MHz": [-15.9, -8.87, -8.83], "axis_of_b_in_HSE06": "0.57 0.60 0.56", "quadrupole_coupling_eQVzz/h_MHz": {"HSE06": -2.66, "DD-PBE0": -2.65, "r²SCAN": -2.53, "PBEsol": -2.55}, "η_in_HSE06": 0.05}, {"nucleus": "⁹¹Zr", "count": 1, "place_Å": "-2.63 -2.44 1.06", "from_the_nearest_atom_with_the_most_spin_Å": 3.11, "neighbours": "7 O at 2.05 to 2.28 Å", "spin_on_each_atom": {"HSE06": 0.006, "DD-PBE0": 0.007, "r²SCAN": 0.007, "PBEsol": 0.008}, "spin_in_its_sphere_in_HSE06": {"s": 0.002, "p": 0.001, "d": 0.005}, "isotropic_a_MHz": {"HSE06": -10.9, "DD-PBE0": -11.0, "r²SCAN": -10.5, "PBEsol": -11.9}, "axial_b_MHz": {"HSE06": -1.59, "DD-PBE0": -1.62, "r²SCAN": -1.55, "PBEsol": -1.82}, "principal_values_in_HSE06_MHz": [-14.0, -9.51, -9.01], "axis_of_b_in_HSE06": "0.81 0.57 -0.15", "quadrupole_coupling_eQVzz/h_MHz": {"HSE06": -21.1, "DD-PBE0": -21.1, "r²SCAN": -21.1, "PBEsol": -20.6}, "η_in_HSE06": 0.51}], "agreement_between_methods": {"about": "Each is against HSE06. The overlap is 1 − Σ|s − s′|/Σ(|s| + |s′|) over all atoms, and is 1 where their spins are the same. The counts and the mean are over the shells above that have a principal value of 5 MHz or more in HSE06, and the mean is of the changes' sizes, in the principal value whose axis lies nearest to that of HSE06's largest. DD-PBE0 has nearly HSE06's share of exact exchange in this host, so their agreement is little test.", "DD-PBE0": {"overlap_of_the_atoms'_spins": 0.99, "shells_with_the_same_sign_of_a": "7 of 8", "same_strongest_shell": true, "mean_change_in_the_largest_principal_value_percent": 2}, "r²SCAN": {"overlap_of_the_atoms'_spins": 0.98, "shells_with_the_same_sign_of_a": "8 of 8", "same_strongest_shell": true, "mean_change_in_the_largest_principal_value_percent": 12}, "PBEsol": {"overlap_of_the_atoms'_spins": 0.94, "shells_with_the_same_sign_of_a": "8 of 8", "same_strongest_shell": true, "mean_change_in_the_largest_principal_value_percent": 15}}, "host_crystal": {"space_group": "P2_1/c", "primitive_cell_Å": ["5.1534 0.0000 -0.0098", "0.0000 5.2249 0.0000", "-0.8617 0.0000 5.2606"], "supercell_matrix": [[-1, -2, -1], [1, -2, 1], [-2, 1, 1]], "nearest_image_Å": 12.5}, "run_times": ["a rough start in PBEsol or PBEsol+U, an HSE06 relaxation, and the couplings in HSE06 and then in the three other methods, in VASP (144 atoms): 12,024 s on 16 vCPUs (Intel Xeon)."]}